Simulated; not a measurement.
{"formula": "Sr8Ag2In", "space_group": "C2/m", "property": "plasma frequency and Fermi velocity", "method": {"name": "r²SCAN", "program": "The DFT code and BoltzTraP2 26.3.1", "known_error": "In our tests on 28 metals, its plasma frequencies missed the measured ones by 13% in the median and were mostly too high, most of all in the magnets Fe and FeSn, at 1.7 and 2.6 times the measured."}, "notes": ["BoltzTraP2 interpolated the bands from 982 irreducible k-points. The sums over the Fermi surface are at 300 K, without spin–orbit coupling. The plasma frequency is Drude's, unscreened. All electrons are taken to have one mean free path λ, which isn't calculated. Correlations that make electrons heavier are left out."], "values": {"plasma_frequency_eV": 2.05, "rms_fermi_velocity_1e5_m_per_s": 3.15, "resistivity_times_mean_free_path_1e-16_ohm_m2": 39.4, "lowest_plasma_frequency_eV": 1.76, "highest_plasma_frequency_eV": 2.22, "resistivity_times_mean_free_path_along_best_axis_1e-16_ohm_m2": 35.3, "resistivity_times_mean_free_path_along_worst_axis_1e-16_ohm_m2": 50.7}, "structure": {"cell": {"a": 10.147, "b": 14.892, "c": 6.224, "beta": 104.66}, "sites": [["Sr", "4g", 0, 0.2378, 0], ["Sr", "4i", 0.3692, 0, 0.1884], ["Sr", "8j", 0.1944, 0.129, 0.5873], ["Ag", "4h", 0, 0.3155, 0.5], ["In", "2a", 0, 0, 0]], "relaxed_in": "r²SCAN", "starting_structure": "a calculated one from the Alexandria database"}, "ground_state": {"method": "r²SCAN", "program": "dft", "energy_above_hull_meV_per_atom": 85, "magnetic_order": "none"}, "notes_on_the_results": {"notes": ["The plasma frequency is 2.22 eV along b, 2.14 at 5° from the normal to the bc plane and 1.76 at 5° from c, with a root mean square of 2.05. On their own k-mesh, these sums have 0.67 states per eV and atom at the Fermi level.", "The resistivity times λ is 35.3 × 10⁻¹⁶ Ω m² along b, 35.5 at 4° from a and 50.7 at 4° from the normal to the ab plane, with a harmonic mean of 39.4.", "The remaining notes are on the crystal's structure and ground state.", "The crystal's relaxation began in space group Cm with 11 atoms in the primitive cell, and ended within 0.03 Å of the higher symmetry of space group C2/m."]}, "run_times": {"this_property": ["r²SCAN single point with band energies, 7 runs (11 atoms, 120 k-points): from 17 s (bands at 54 k-points) to 1.9 min (bands at 982 k-points) on 16 vCPUs, summing to 5.8 min.", "BoltzTraP2, band interpolation and Boltzmann transport, 4 runs (11 atoms, 8 bands): from 2 s (54 irreducible k-points) to 6 s (982 irreducible k-points) on 4 vCPUs (AMD EPYC), summing to 13 s.", "Together these used 93 vCPU-minutes."]}}